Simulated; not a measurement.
{"formula": "SrZn12", "space_group": "I4/mmm", "property": "optical response and colour of a metal", "method": {"name": "r²SCAN", "program": "dft", "known_error": "In our tests on 21 metals, its reflectance near 633 nm missed the measured one by 4 percentage points in the median, but by 19 to 28 in copper, TiN and AuAl₂, and in an earlier test by 38 in VN."}, "notes": ["The spectrum is that of independent particles, without local fields or spin–orbit coupling. The free electrons' damping isn't calculated, but taken as 0.1 eV. The transitions between bands are smeared by 0.1 eV, and their lifetimes, which would smooth peaks and dips, are left out.", "A reflectance is a flat surface's at normal incidence, and the colour is that of its mirror reflection in daylight. They and ε are means over polarisations. The film is free-standing and has that mean ε, and the sunlight is AM1.5G. The sphere is far smaller than the wavelength, and a value for a range is a mean over photon energy. The dip is the lowest clear local minimum from 390 to 750 nm, and its place is only rough.", "The lowest plasmon is taken as the first energy at which ε₁ rises through zero with an ε₂ under 2, or under 5 if that zero is sharp. The strongest peak of energy loss can lie far higher. Over 8 eV ε₁ often grazes zero, so the plasmon can be many eV wide, and another zero could have counted. Its energy hasn't been tested against measurement."], "structure": {"cell": {"a": 8.973, "c": 5.125}, "sites": [["Sr", "2a", 0, 0, 0], ["Zn", "8f", 0.25, 0.25, 0.25], ["Zn", "8i", 0.3572, 0, 0], ["Zn", "8j", 0.2696, 0.5, 0]], "relaxed_in": "r²SCAN", "starting_structure": "a calculated one from the Alexandria database"}, "values": {"unscreened_plasma_energy_of_free_electrons_eV": 5.92, "least_unscreened_plasma_energy_over_polarisations_eV": 5.0, "polarisation_of_plasmon_and_onset": "along c", "lowest_plasmon_eV": 11.59, "interband_onset_eV": null, "reflectance_percent": {"450 nm": 76, "550 nm": 75, "633 nm": 74, "650 nm": 74}, "permittivity_at_633_nm": {"ε1": -22, "ε2": 36}, "dip_in_reflectance": {"wavelength_nm": 720, "reflectance_percent": 71}, "interband_ε2": {"0.5 eV": 103, "0.75 eV": 71, "1 eV": 54, "1.25 eV": 40, "1.5 eV": 43, "2 eV": 33, "3 eV": 11, "5 eV": 3.3}, "plasmonic_quality_−ε1/ε2_at_633_nm": 0.61, "colour_CIELAB": {"L*": 89, "a*": 0, "b*": -1, "C*": 1}, "sunlight_absorbed_by_an_opaque_piece_percent": 24, "daylight_through_a_10_nm_film_percent": 12, "width_of_hyperbolic_range_eV": 0.0, "absorption_of_a_small_sphere_in_water_um2_per_um3": {"400 to 700 nm": 7.8, "700 to 1350 nm": 2.7}, "mean_interband_ε2_from_800_to_2500_nm": 58}, "ground_state": {"method": "r²SCAN", "program": "dft", "energy_above_hull_meV_per_atom": 81, "magnetic_order": "none"}, "notes_on_the_results": {"notes": ["The free electrons' plasma energy is 5.92 eV (5.0 across c and 7.4 along c). The plasmon is given for light polarised along c, where the crystal conducts best. With the transitions between bands, the lowest plasmon lies at 11.59 eV, where that polarisation's ε₁ rises through zero and ε₂, with the free electrons' part, is 0.73.", "For light polarised along c, the ε₂ of the transitions between bands is already over 1 at 0.3 eV, the lowest energy that is looked at, so no onset is given. A clear window, in which it stays under 1 just above the plasmon, is looked for only where the plasmon lies under 5 eV.", "The absorption of a small sphere of it in water has no strong, clear peak between 0.5 and 5 eV, but rises to 105 μm² per μm³ by 5 eV. The sphere's plasmon needs ε₁ near −3.5 and a small ε₂."]}, "run_times": {"this_property": ["r²SCAN single point with independent-particle optics (13 atoms, 320 k-points, 80-point k-mesh for the optics, 148 bands, k·p interpolation between the k-points): 53 s on 4 vCPUs (Intel Xeon)."]}}